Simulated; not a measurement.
{"material": "amorphous SiO₂/largely crystalline HfO₂ with an oxide layer of 75% Ca and 25% In", "family": "dipole layers between amorphous silica and largely crystalline hafnia", "design": {"dopant": "In", "codopant": "Ca", "share": 75}, "added_cations_1e14_per_cm2": {"Ca": 5.44, "In": 1.81}, "method": "Learned potentials made this structure. NEP89 quenched the two films, and PET-MAD relaxed them, and then, with every mass set to 25 u, melted the middle of the stack at 5000 K, held it at 3200 K for 4.5 ps, cooled it to 1400 K in 9 ps and then to 100 K, and relaxed it. r²SCAN at 500 eV (PAW, Γ point, dipole correction) then relaxed it for up to 12 steps, towards 0.12 eV/Å. Atoms tagged 0 stayed where the potentials put them, and those tagged 2 moved as one body. The undoped stacks' and crystalline oxides' values were calculated beforehand in the DFT code, with the same PAW files. A threshold shift is the vacuum step of a blank, which is the same stack with a layer of HfO₂, less this stack's.", "check_against_measurements": "This method missed its check: for six elements, differences between mean shifts were 0.32 V off, where 0.25 was allowed and predicting no change gives 0.44. That supports a large change's direction, and not its size. The other quantities are unchecked. No measured shift was compared for Ca. No measured shift was compared for In.", "limits": "There is no silicon channel, gate metal or fixed charge, and the layer was put at the interface by hand. The potentials have no explicit long-range electrostatics. PET-MAD's energies favour large dipoles more than r²SCAN's do, so it probably exaggerates differences between layers. The slab's free faces can set its gap. The melt's height is fixed by an assumed volume for each oxide, which the added thickness mostly repeats.", "note": "This is one small glass. Its step scatters from glass to glass by 0.6 to 1.2 V, depending on the layer, so only the mean of many is a prediction. A state's shares are as the DFT code divides it among the atoms, and another division would give other shares.", "zero_of_the_shifts": "The blank only adds HfO₂ to HfO₂, which should shift nothing, yet its vacuum step lies 0.26 ± 0.05 V from that of the stack with no layer, for an unknown cause. So the zero of these shifts is unsure by about that much, and those from the blank were mostly more negative than the measured ones.", "threshold_shift_of_all_cells_V": {"mean": -0.703, "standard_error": 0.071, "cells": 127, "mean_from_the_stack_with_no_layer": -0.442}, "r2SCAN": {"vacuum_step_hafnia_less_silica_eV": -0.916, "slab_gap_eV": 3.851, "highest_filled_state_shares": {"O": 0.94, "Si": 0.04, "Hf": 0.0, "Ca": 0.02, "In": 0.0}, "lowest_empty_state_shares": {"O": 0.57, "Si": 0.05, "Hf": 0.12, "Ca": 0.06, "In": 0.2}, "threshold_shift_V": -0.083, "largest_force_left_eV_per_angstrom": 0.082, "dopants": {"Ca": {"effective_coordination_number": 4.87, "oxygen_bond_angstrom": 2.372, "share_of_its_oxygens_on_Si": 0.57, "share_of_its_oxygens_on_Hf": 0.53}, "In": {"effective_coordination_number": 4.84, "oxygen_bond_angstrom": 2.123, "share_of_its_oxygens_on_Si": 0.5, "share_of_its_oxygens_on_Hf": 0.6}}, "Si_O_Si_bridges": 40, "oxygens_on_one_Si": 16, "O_O_bonds": 0}, "structure_from_the_learned_potentials": {"cell_angstrom": [10.5, 10.5, 29.0], "elements": "O O Si Si Si Si O Si O O O Si O O O O O O O O Si Si Si Si O O O O O O O Si O O O O O O Si O Si O O O Si Si Si Si O O Si Si Si O O O Si O O O O O O Si Si Si O O O O O O Hf O O O Hf O Hf O O Hf Hf O Hf O O O O Hf O Hf Hf O O O O O O O O O O O O O O O O Hf O O Hf Hf O Hf O O O O Hf Hf Hf O Hf Hf Hf Hf O O O O O O Hf O O O O Hf Hf O O Hf Ca Ca Ca O O In O O O O Ca Ca In Ca O O O", "tags": "01000011111001110101001001000010001001101101101111101111101100010011000011211122222122212221112211222121211111121222211212121221121122211211212111111111111111111", "positions_angstrom": [[1.488, 1.186, 7.055], [3.432, 1.08, 10.259], [5.208, 3.607, 6.399], [2.001, 6.512, 8.62], [0.108, 1.765, 7.75], [2.524, 10.424, 6.829], [8.098, 6.043, 11.533], [10.006, 1.087, 13.233], [4.492, 5.441, 10.044], [0.27, 5.644, 17.672], [1.93, 5.972, 15.652], [10.142, 4.735, 8.049], [2.964, 9.984, 8.348], [10.176, 9.904, 9.853], [4.78, 9.446, 10.314], [4.77, 8.207, 15.065], [0.076, 7.246, 5.256], [8.769, 2.718, 15.916], [6.92, 10.474, 6.268], [6.315, 9.544, 12.758], [5.449, 0.636, 6.602], [6.545, 5.991, 6.541], [1.56, 6.732, 11.526], [3.738, 6.014, 6.264], [5.057, 3.62, 8.015], [6.537, 3.924, 10.128], [7.717, 6.801, 5.785], [5.443, 2.107, 5.922], [2.614, 6.814, 5.431], [1.752, 9.341, 5.897], [2.112, 7.262, 10.063], [5.653, 4.68, 9.079], [9.348, 0.839, 7.24], [1.266, 7.563, 7.624], [8.024, 9.168, 11.06], [9.539, 5.99, 7.229], [3.376, 6.123, 7.849], [0.259, 0.93, 11.78], [9.304, 5.964, 10.514], [9.103, 8.836, 6.37], [5.061, 8.975, 11.844], [0.355, 1.802, 9.335], [10.342, 3.314, 7.269], [9.366, 7.39, 9.675], [4.441, 5.875, 11.582], [9.23, 7.217, 6.185], [3.824, 9.388, 14.497], [7.947, 9.533, 12.623], [5.174, 4.95, 12.69], [9.247, 4.733, 9.436], [9.902, 0.986, 10.349], [4.172, 0.146, 9.227], [0.712, 5.052, 16.215], [5.156, 7.348, 11.838], [0.238, 5.836, 11.35], [1.201, 8.062, 12.378], [9.159, 3.59, 14.611], [7.96, 9.428, 8.465], [4.2, 0.305, 15.161], [8.445, 1.478, 10.49], [6.523, 4.466, 5.973], [3.907, 4.44, 5.836], [3.986, 0.092, 6.082], [8.857, 8.918, 9.716], [1.427, 7.761, 6.007], [8.323, 10.082, 7.038], [3.789, 9.435, 12.804], [2.871, 5.964, 12.153], [5.176, 6.732, 6.074], [1.083, 5.178, 8.66], [6.45, 5.825, 8.191], [5.37, 0.556, 8.221], [6.617, 9.077, 19.339], [6.472, 2.219, 18.059], [7.455, 4.182, 21.922], [6.631, 5.426, 17.622], [9.072, 8.988, 17.201], [9.199, 5.651, 20.029], [7.456, 7.963, 23.301], [0.46, 6.716, 21.72], [3.955, 4.188, 21.932], [5.706, 5.298, 22.205], [3.954, 7.966, 23.307], [4.544, 3.513, 15.847], [5.706, 0.054, 22.214], [0.456, 4.187, 21.931], [9.205, 1.417, 23.694], [2.348, 0.01, 20.149], [2.204, 1.422, 23.701], [3.955, 2.718, 23.325], [5.706, 1.419, 23.692], [0.582, 10.416, 19.179], [7.293, 5.997, 19.448], [10.066, 0.301, 17.322], [2.206, 9.114, 23.738], [2.205, 3.866, 23.744], [2.264, 9.851, 17.616], [7.448, 8.927, 16.005], [9.202, 3.862, 23.743], [0.458, 9.441, 21.922], [3.948, 1.468, 21.738], [5.644, 7.41, 19.694], [2.204, 6.671, 23.685], [8.914, 8.54, 13.446], [7.454, 1.464, 21.736], [8.931, 2.845, 18.946], [3.901, 1.683, 18.123], [5.729, 4.972, 20.118], [10.346, 8.453, 18.852], [7.649, 1.517, 19.548], [2.318, 8.83, 14.89], [3.943, 6.717, 21.721], [5.388, 3.79, 17.564], [0.457, 7.964, 23.306], [5.708, 9.11, 23.733], [2.206, 0.06, 22.219], [7.456, 9.437, 21.915], [2.335, 7.442, 18.911], [7.788, 7.697, 18.286], [3.954, 9.441, 21.922], [6.078, 7.428, 16.466], [0.455, 2.717, 23.326], [3.789, 10.399, 18.749], [9.207, 6.667, 23.673], [10.08, 2.35, 17.454], [9.205, 5.298, 22.205], [2.205, 5.304, 22.21], [3.904, 6.191, 19.349], [5.73, 0.202, 20.09], [5.708, 3.864, 23.744], [5.294, 9.308, 17.829], [4.257, 6.756, 17.266], [5.704, 6.67, 23.672], [0.457, 1.469, 21.739], [7.455, 2.715, 23.322], [2.087, 5.29, 20.138], [9.253, 0.252, 20.125], [9.204, 9.107, 23.731], [0.303, 0.094, 14.213], [0.518, 6.536, 19.466], [9.207, 0.054, 22.214], [3.788, 4.365, 18.536], [7.454, 6.71, 21.718], [0.331, 8.634, 14.158], [2.713, 2.884, 19.86], [4.069, 5.461, 14.772], [6.285, 0.454, 16.374], [1.058, 1.842, 18.718], [9.984, 4.946, 15.086], [7.086, 5.755, 13.203], [1.064, 3.451, 16.452], [7.93, 3.902, 13.618], [10.139, 2.61, 13.703], [7.687, 10.409, 18.213], [2.017, 10.0, 10.939], [2.887, 1.915, 16.137], [2.341, 7.823, 16.813], [7.105, 2.699, 11.664], [10.446, 8.116, 16.019], [6.383, 6.16, 15.028], [8.438, 0.568, 13.077]]}, "structure_after_r2SCAN": {"cell_angstrom": [10.5, 10.5, 29.0], "elements": "O O Si Si Si Si O Si O O O Si O O O O O O O O Si Si Si Si O O O O O O O Si O O O O O O Si O Si O O O Si Si Si Si O O Si Si Si O O O Si O O O O O O Si Si Si O O O O O O Hf O O O Hf O Hf O O Hf Hf O Hf O O O O Hf O Hf Hf O O O O O O O O O O O O O O O O Hf O O Hf Hf O Hf O O O O Hf Hf Hf O Hf Hf Hf Hf O O O O O O Hf O O O O Hf Hf O O Hf Ca Ca Ca O O In O O O O Ca Ca In Ca O O O", "tags": "01000011111001110101001001000010001001101101101111101111101100010011000011211122222122212221112211222121211111121222211212121221121122211211212111111111111111111", "positions_angstrom": [[1.488, 1.186, 7.055], [3.494, 1.08, 10.296], [5.208, 3.607, 6.399], [2.001, 6.512, 8.62], [0.108, 1.765, 7.75], [2.524, 10.424, 6.829], [8.086, 5.991, 11.6], [9.856, 0.938, 13.17], [4.402, 5.358, 9.985], [-0.213, 5.306, 17.502], [1.452, 5.577, 15.462], [10.142, 4.735, 8.049], [2.964, 9.984, 8.348], [10.131, 9.822, 9.844], [4.723, 9.377, 10.244], [4.519, 7.838, 14.809], [0.076, 7.246, 5.256], [8.32, 2.261, 15.677], [6.92, 10.474, 6.268], [6.137, 9.474, 12.68], [5.449, 0.636, 6.602], [6.545, 5.991, 6.541], [1.442, 6.706, 11.48], [3.738, 6.014, 6.264], [5.057, 3.62, 8.015], [6.54, 3.969, 10.163], [7.717, 6.801, 5.785], [5.443, 2.107, 5.922], [2.614, 6.814, 5.431], [1.752, 9.341, 5.897], [2.071, 7.266, 10.057], [5.653, 4.68, 9.079], [9.348, 0.839, 7.24], [1.266, 7.563, 7.624], [7.899, 9.072, 11.002], [9.539, 5.99, 7.229], [3.376, 6.123, 7.849], [0.165, 0.829, 11.749], [9.226, 5.884, 10.514], [9.103, 8.836, 6.37], [4.93, 8.835, 11.758], [0.338, 1.736, 9.339], [10.342, 3.314, 7.269], [9.293, 7.315, 9.67], [4.3, 5.784, 11.522], [9.23, 7.217, 6.185], [3.548, 9.027, 14.349], [7.766, 9.414, 12.558], [4.938, 4.775, 12.593], [9.212, 4.686, 9.4], [9.838, 0.912, 10.306], [4.172, 0.146, 9.227], [0.229, 4.691, 16.061], [5.089, 7.222, 11.727], [0.187, 5.735, 11.29], [0.967, 8.03, 12.268], [8.746, 3.243, 14.467], [7.96, 9.428, 8.465], [3.859, -0.056, 15.035], [8.37, 1.383, 10.381], [6.523, 4.466, 5.973], [3.907, 4.44, 5.836], [3.986, 0.092, 6.082], [8.809, 8.846, 9.708], [1.427, 7.761, 6.007], [8.323, 10.082, 7.038], [3.585, 9.198, 12.656], [2.747, 5.951, 12.124], [5.176, 6.732, 6.074], [1.083, 5.178, 8.66], [6.45, 5.825, 8.191], [5.37, 0.556, 8.221], [6.079, 8.639, 19.141], [5.958, 1.734, 17.847], [6.924, 3.742, 21.73], [6.078, 4.916, 17.458], [8.624, 8.562, 17.053], [8.684, 5.227, 19.839], [6.924, 7.523, 23.109], [-0.071, 6.276, 21.528], [3.424, 3.748, 21.74], [5.175, 4.858, 22.013], [3.422, 7.526, 23.115], [4.03, 3.131, 15.616], [5.174, -0.386, 22.022], [-0.076, 3.747, 21.739], [8.674, 0.977, 23.502], [1.863, -0.412, 19.947], [1.673, 0.982, 23.509], [3.424, 2.278, 23.133], [5.174, 0.979, 23.5], [0.076, 10.028, 19.031], [6.77, 5.528, 19.24], [9.553, -0.099, 17.161], [1.674, 8.674, 23.546], [1.674, 3.426, 23.552], [1.766, 9.476, 17.42], [7.05, 8.513, 15.83], [8.67, 3.422, 23.551], [-0.073, 9.001, 21.73], [3.416, 1.028, 21.546], [5.126, 6.959, 19.477], [1.673, 6.231, 23.493], [8.678, 8.42, 13.416], [6.923, 1.024, 21.544], [8.378, 2.433, 18.73], [3.358, 1.362, 17.888], [5.192, 4.538, 19.941], [9.826, 8.049, 18.723], [7.136, 1.077, 19.364], [2.058, 8.455, 14.731], [3.412, 6.277, 21.529], [4.824, 3.29, 17.366], [-0.074, 7.524, 23.114], [5.176, 8.67, 23.541], [1.674, -0.38, 22.027], [6.924, 8.997, 21.723], [1.836, 7.039, 18.739], [7.248, 7.238, 18.07], [3.422, 9.001, 21.73], [5.68, 6.998, 16.306], [-0.076, 2.277, 23.134], [3.288, 10.059, 18.515], [8.675, 6.227, 23.481], [9.582, 1.948, 17.282], [8.674, 4.858, 22.013], [1.674, 4.864, 22.018], [3.396, 5.777, 19.14], [5.197, -0.23, 19.889], [5.177, 3.424, 23.552], [4.787, 8.923, 17.635], [3.784, 6.385, 17.009], [5.172, 6.23, 23.48], [-0.074, 1.029, 21.547], [6.924, 2.275, 23.13], [1.567, 4.872, 19.948], [8.74, -0.142, 19.949], [8.673, 8.667, 23.539], [0.152, -0.042, 14.177], [0.006, 6.135, 19.313], [8.676, -0.386, 22.022], [3.252, 3.988, 18.308], [6.922, 6.27, 21.526], [0.081, 8.482, 14.072], [2.169, 2.521, 19.657], [3.663, 5.143, 14.611], [5.915, 0.036, 16.177], [0.521, 1.446, 18.571], [9.429, 4.636, 15.017], [6.889, 5.425, 13.085], [0.554, 3.086, 16.307], [7.571, 3.49, 13.392], [9.937, 2.461, 13.627], [7.21, 9.94, 18.062], [1.963, 9.947, 10.878], [2.386, 1.53, 15.852], [1.85, 7.427, 16.656], [6.777, 2.362, 11.463], [10.135, 7.839, 15.88], [6.11, 5.754, 14.907], [8.297, 0.431, 12.972]]}, "run_times": ["melt and quench of 2 cells with the learned potential PET-MAD, 64 runs (161 atoms): 2,178 to 7,550 s each on 4 vCPUs (AMD EPYC, Intel Xeon).", "r²SCAN relaxation, 127 runs (161 atoms): 115 to 838 s each on 16 vCPUs (AMD EPYC, Intel Xeon).", "HSE06 single point, 4 runs (161 atoms): 594 to 730 s each on 16 vCPUs (AMD EPYC)."]}